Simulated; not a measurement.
{"material": "amorphous Ge₅Te₈₀Se₁₅", "nominal_atomic_percent": {"Ge": 5.0, "Se": 15.0, "Te": 80.0}, "how_its_cells_were_made": "A learned potential (a NEP) cooled 6 melts of about 100 atoms (starting temperature 1200 K) at 0.7 K/ps, under 0.3 GPa, and another, PET-MAD, annealed them. VASP, in r²SCAN+rVV10 without spin, then relaxed each glass's atoms and volume at 0 K. The melts were cooled under a load, which was chosen to bring six trial glasses near their measured densities. So fast a quench leaves more disorder than a real glass has, and the composition may really crystallise or unmix.", "cells": 6, "density": {"method": "The volume that VASP's r²SCAN+rVV10 gave after the learned potential's quench.", "known_error": "It was about 4% under the measured density in 32 chalcogenide glasses and films.", "g_per_cm3": 5.51}, "thermal_conductivity": {"method": "Calculated by the harmonic theory of Allen and Feldman, in r²SCAN+rVV10 without spin, by our plane-wave PAW DFT code. That relaxed each cell's atoms again at its volume, to 0.003 eV/Å, and found its force constants by perturbation theory, at 300 eV and Γ. They were interpolated to 4×4×4 wavevectors. The long-ranged forces of the Born charges are left out in every cell, where the filled and empty levels at that k-point, which may be a defect's, lie within 0.5 eV, and the levels there are smeared by 0.05 eV. A mode's diffusivity sums its couplings to the others by the heat flux, and we gave that sum's delta function a Gaussian's standard deviation of 0.26 to 0.27 meV, which is four spacings of the lower half of the modes. The modes have Bose–Einstein statistics, and the structure is frozen at every temperature. Anharmonicity, the long free paths of sound waves, any electrons' heat and a film's interfaces are left out.", "known_error": "It usually reads low, and it failed its check on changes. For about 35 chalcogenide glasses and films at room temperature, it gave a median of about 0.75 of the measured value, and 0.6 to 1.15 for eight in ten. Most bulk selenides read about 0.7, as did Ge₂Sb₂Te₅, the best-measured film, while one laboratory's films and two Te-rich glasses mostly read high. It followed the changes among bulk Ge–Ga–Se glasses, but among like tellurides it did worse than assuming none. Other temperatures are unchecked, and many such glasses soften or crystallise below 600 K.", "numerical_tests": "In tests on about ten chalcogenide cells, another k-point moved the value at 300 K by up to 4%, and the recommended 500 eV by about 1% at most. Leaving out the Born charges' forces lowered it by 2 to 6%. VASP's force constants, with our own sum, gave 7% more in one cell. Twice the atoms moved GeSe₂'s by −1 ± 3%.", "cautions": ["Some of these results are doubtful; see the notes after them."], "at_300_k_w_per_m_k": 0.137, "its_standard_error_over_the_cells": 0.003, "by_cell_at_300_k_w_per_m_k": {"1": 0.134, "2": 0.132, "3": 0.138, "4": 0.128, "5": 0.15, "6": 0.138}, "thermal_diffusivity_at_300_k_mm2_per_s": 0.12, "by_temperature_w_per_m_k": {"100 K": 0.13, "150 K": 0.134, "200 K": 0.135, "250 K": 0.136, "300 K": 0.137, "400 K": 0.137, "500 K": 0.137, "600 K": 0.137}, "notes_on_the_results": {"cautions": ["In cells 2, 3 and 6, some interpolated modes away from Γ are imaginary, and are left out.", "Cell 1: It had an imaginary mode of 8.9 cm⁻¹ at Γ, and was pushed along that and relaxed again."]}}, "minimum_thermal_conductivity": {"method": "Cahill and Pohl's formula, for comparison, with the speeds of sound from Voigt's averages of VASP's r²SCAN+rVV10 elastic constants. For those a learned potential proposed how the ions follow a strain.", "known_error": "It reads high. For about 35 chalcogenides, the value at 300 K was a median 1.3 times the measured one, and 1.1 to 2.1 for eight in ten. Such cells' Young's moduli average about 14% under the measured ones, so the speeds are probably a little low.", "longitudinal_and_transverse_speeds_km_per_s": [2.15, 1.14], "at_300_k_w_per_m_k": 0.23, "at_high_temperature_w_per_m_k": 0.23}, "thermodynamics": {"method": "Our harmonic sums over the same r²SCAN+rVV10 modes of our DFT code, at constant volume.", "known_error": "They weren't checked against measurements. They leave out anharmonicity, expansion, the glass transition and the configurational entropy.", "heat_capacity_j_per_g_k": {"100 K": 0.176, "150 K": 0.194, "200 K": 0.201, "250 K": 0.205, "300 K": 0.207, "400 K": 0.209, "500 K": 0.21, "600 K": 0.211}, "vibrational_entropy_at_300_k_j_per_k_and_mole_of_atoms": 50.4, "zero_point_energy_mev_per_atom": 17.8}, "vibrations": {"method": "Our sums over the same harmonic r²SCAN+rVV10 modes and Allen–Feldman diffusivities of our DFT code, with the cells pooled. A participation ratio is 1 where all atoms share a mode's energy equally.", "known_error": "They weren't checked against measurements. In four cells of various glasses, VASP's wavenumbers agreed within about 5 cm⁻¹ (root mean square). So small a cell describes the lowest band poorly, and overstates a localised mode's participation ratio.", "columns": ["per cent of the modes", "their mean diffusivity in mm²/s", "per cent of the conductivity at 300 K", "their mean participation ratio at Γ"], "by_wavenumber_per_cm": {"0 to 20": [4.5, 0.426, 16.4, 0.44], "20 to 40": [13.8, 0.247, 29.2, 0.5], "40 to 60": [16.5, 0.173, 24.3, 0.48], "60 to 80": [15.6, 0.123, 16.3, 0.43], "80 to 100": [11.5, 0.074, 7.2, 0.3], "100 to 120": [6.5, 0.043, 2.4, 0.18], "120 to 140": [6.8, 0.028, 1.6, 0.15], "140 to 160": [8.2, 0.024, 1.6, 0.15], "160 to 180": [7.5, 0.013, 0.8, 0.1], "180 to 200": [2.5, 0.004, 0.1, 0.04], "200 to 220": [1.7, 0.003, 0.0, 0.03], "220 to 240": [1.3, 0.002, 0.0, 0.04], "240 to 260": [1.3, 0.002, 0.0, 0.04], "260 to 280": [1.2, 0.001, 0.0, 0.04], "280 to 300": [0.8, 0.0, 0.0, 0.04], "300 to 320": [0.1, 0.0, 0.0, 0.04]}}, "run_times": ["r²SCAN+rVV10 relaxation, perturbation theory and Allen–Feldman sums in our DFT code, 6 runs (100 atoms): 3,080 to 6,562 s each on 16 vCPUs (AMD EPYC)."]}